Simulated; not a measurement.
{"series": "Mg in place of Si at the grain boundaries of WSi2 (C11b)", "what_changes": "the boundary", "about": "These values are gathered from the members' own records, and the series may have further members that aren't given here. A pair of members is compared in the methods that have both. The methods disagree on it if two put it in opposite orders, each by more than any stated margin, and it's otherwise too close to tell if one is within that margin. Signs are counted likewise. A percentage is null where the mean size is within the margin. Agreement between methods doesn't show that they're right.", "quantities": [{"quantity": "segregation energy, in eV: the guest's lowest form at the boundary less its lowest in the bulk, so negative where it's bound"}, {"quantity": "change in the ideal work of separation, in eV for each guest, when the boundary is parted into two free faces, with the guest in its lowest form on or just under either face", "methods_and_checks": ["r²SCAN relaxations, from a learned potential's search, with the other methods as single points on those structures, scaled to their own lattices. They're at 0 K, with one guest in a small periodic cell. A guest is kept to its named sort of site, in the bulk too, though it may prefer another. In our tests on 6 cases in conducting compounds, twice the area moved the lowest segregation energy by 0.03 eV on average (3% of the mean size, and at most 0.05 eV), and the change in the work of separation by 0.02 eV on average (2% of the mean size, and at most 0.03 eV). Harder searches on other potentials found a form over 0.05 eV lower, in the bulk or at the boundary, in 1 of 20 random cases, and on the faces in 1 of 20. The wider cells were of NiAl, RuAl and TiN, the searches were in those, ZrN and TaN, and neither had a silicide or an antisite. Too few measurements could be compared to pass or fail our changes to cohesion in conducting compounds. r²SCAN had the right sign for 0 of 2 guests that mechanical tests find to strengthen NiAl's boundaries, or for 2 of 2 with the guest left where the cut finds it. No other compound was checked."], "members": [{"member": "(211) twin boundary", "r²SCAN": 0.72, "PBEsol": 0.5, "RPBE": 0.52}, {"member": "(112)[1-10] symmetric tilt boundary"}, {"member": "(114)[1-10] symmetric tilt boundary"}]}]}